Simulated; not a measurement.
{"formula": "Sc4Ir7Ge6", "space_group": "Im-3m", "property": "surface energy and work function", "of": {"face": "(1 1 1)", "terminations": ["3 Ge, with Sc4Ir6 at 0.30 Å beneath it as cut", "Ir, with 3 Ge at 0.88 Å beneath it as cut"]}, "method": {"name": "r²SCAN on a slab", "program": "dft", "known_error": "In our r²SCAN tests, work functions were 0.2 eV too low on average and up to 0.7 (37 faces of 16 crystals), and five elements' mean surface energies within 21% of measurement; compounds' are untested."}, "notes": ["The surface stress is rough: in our test on one face of a metal, it went from 0.8 to 1.9 N/m with the mesh and the thickness.", "The cut breaks 13.0 Ir–Ge (2.54 to 2.55 Å), 10.4 Sc–Ge (2.93 Å), 10.4 Sc–Ir (2.88 Å) and 5.2 Ir–Ir (2.88 Å) bonds per nm², for the two new faces together.", "The slab's two sides differ, so its energy and stress are their means, and any pair of numbers is in the order of the terminations.", "The slab is bare and stoichiometric. A learned potential (PET-OMat) chose its cut and starting positions, from which r²SCAN relaxed it, with its middle held. A reconstruction may have been missed, and no other thickness was tried.", "The values leave out spin–orbit coupling."], "values": {"mean_surface_energy_J_per_m2": 1.84, "work_function_eV": [4.56, 4.61], "mean_tensile_surface_stress_averaged_over_directions_N_per_m": 1.4, "outer_atoms_move_out_from_slab_middle_A": [{"Ge": 0.09}, {"Ir": -0.57}]}, "structure": {"cell": {"a": 8.147}, "sites": [["Sc", "8c", 0.25, 0.25, 0.25], ["Ir", "2a", 0, 0, 0], ["Ir", "12d", 0.25, 0, 0.5], ["Ge", "12e", 0.3131, 0, 0]], "relaxed_in": "r²SCAN", "starting_structure": "a calculated one from the Materials Project", "slab": {"atoms": 85, "thickness_A": 11.8, "surface_cell": {"a": 11.52, "b": 11.52, "gamma": 60.0}}}, "ground_state": {"method": "r²SCAN", "program": "dft", "energy_above_hull_meV_per_atom": 0, "magnetic_order": "none"}, "run_times": {"this_property": ["The learned potential PET-OMat, first guess at the structure, which DFT may not use (17 atoms): 18 s on 4 vCPUs (AMD EPYC).", "The learned potential PET-OMat, screening and relaxations of candidate slabs, 3 runs (at most 112 atoms): from 46 s (1 face) to 2.3 min (7 faces) on 16 vCPUs, summing to 4.4 min.", "r²SCAN relaxation in a fixed cell, 3 runs (cell with vacuum): from 54 s (51 atoms, 25 k-points, 5 steps) to 1.9 min (85 atoms, 16 k-points, 6 steps) on 16 vCPUs (AMD EPYC), summing to 4.4 min.", "r²SCAN relaxation in a fixed cell (34 atoms, 36 k-points, cell with vacuum, 5 steps): 5 s on one H100 GPU.", "r²SCAN single point, 2 runs (cell with vacuum): 4 s (34 atoms, 64 k-points) and 5 s (85 atoms, 25 k-points) on one H100 GPU.", "r²SCAN single point, 3 runs (17 atoms): from 1.8 min (784 k-points) to 2.5 min (768 k-points) on 4 vCPUs, summing to 6.2 min.", "r²SCAN single point, 2 runs (51 atoms, 49 k-points, cell with vacuum): 67 to 73 s each on 16 vCPUs.", "Together these used 3.4 vCPU-hours and 14 s of an H100.", "These runs were for 4 cuts of its faces together."]}}